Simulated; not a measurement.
{"formula": "EuMg2Bi2", "space_group": "P-3m1", "property": "relaxed structure and formation energy", "method": {"name": "r²SCAN+rVV10", "program": "dft", "known_error": "On compounds with a large volume per atom in our tests, it missed measured formation enthalpies by 0.06 eV per atom and volumes by 1.7% on average. Its competing phases and elements may have used one too. Put on one zero, their energies agreed within 0.13 meV per atom in nine of ten, but about one magnetic run in fifty ended in another state."}, "notes": ["A learned potential took the relaxation's first steps, and DFT finished it. No distortion of lower symmetry was looked for, except any that an order of spins or orbitals brings, so the crystal may be unstable against one.", "The values with spin–orbit coupling rest on a further run, with no atom moved and the spins started along c. All the others leave it out. In our tests on four compounds of Pb, formation energies lay 0.12 eV per atom below measured enthalpies on average without the coupling, and 0.03 below with it.", "The hull is built from a list of measured and predicted phases of these elements, in the same method. Most of those were relaxed by a learned potential and then loosely by DFT, which in a few left the potential's cell as it was.", "Without spin–orbit coupling, which lowers free atoms of Tl, Pb, Bi and Po, the cohesive energy is too high.", "Our list of phases has no other structure of this formula, so none was compared.", "r²SCAN can make the volume of a compound of divalent Eu 5% too small.", "Its gap is called direct or indirect in the zone of the magnetic cell, which is twice as large as the crystal's primitive cell and folds its bands. r²SCAN puts europium's filled 4f states too high, so the real gap may be much wider than r²SCAN's.", "With spin–orbit coupling a gap in r²SCAN+rVV10 is usually too narrow, so it needn't be nearer the real one than the gap without.", "r²SCAN+rVV10 can choose the wrong magnetic order, or give one to a crystal that really has none."], "values": {"formation_energy_eV_per_atom": -0.725, "energy_above_hull_meV_per_atom": 0, "cohesive_energy_eV_per_atom": 2.95, "band_gap_eV": 0.23, "gap_is_direct": false, "least_direct_gap_eV": 0.4, "density_g_per_cm3": 6.67, "volume_Å3_per_atom": 30.78, "magnetic_order": "antiferromagnetic", "kind_of_order_is_decided_in_this_method": true, "net_moment_μB_per_formula_unit": 0.0, "formation_energy_with_spin_orbit_eV_per_atom": -0.696, "band_gap_with_spin_orbit_eV": 0.0, "dimensions_of_bonding": 3, "is_polar": false, "nearest_neighbours_Å": {"Mg–Bi": 2.92, "Eu–Bi": 3.37}, "neighbours": {"Eu": "6 Bi at 3.37 Å [octahedron]", "Mg": "4 Bi (3 at 2.92 and 1 at 2.97 Å) and 3 Mg at 3.40 Å", "Bi": "4 Mg (3 at 2.92 and 1 at 2.97 Å) and 3 Eu at 3.37 Å"}, "lowest_mixture_of_other_formulas": [{"formula": "Mg3Bi2", "space_group": "P-3m1", "share_of_atoms": 0.625, "formation_energy_eV_per_atom": -0.31, "structure_is_from": "the Materials Project"}, {"formula": "Eu4Bi3", "space_group": "I-43d", "share_of_atoms": 0.35, "formation_energy_eV_per_atom": -1.138, "structure_is_from": "the Materials Project"}, {"formula": "Mg", "share_of_atoms": 0.025}], "energy_above_that_mixture_meV_per_atom": -132}, "measured": ["Measured at 173 K: a = 4.772 Å and c = 7.837 Å (May et al., Inorganic Chemistry, 2011; COD 4326719). The relaxed volume is 0.4% smaller. In the measured cell, the relaxed fractional coordinates put every atom within 0.02 Å of its measured place.", "The measured magnetic order is antiferromagnetic, in an A-type pattern, with k = (0, 0, 1/2), at 4 K, by neutron diffraction, on a single crystal (Pakhira et al., arXiv:2009.06880, 2020).", "The measured Néel temperature is 6.7 K, by magnetic susceptibility, on a single crystal (Pakhira et al., arXiv:2004.03753, 2020).", "The measured direction of the moments is in the basal plane, at 4 K, by neutron diffraction, on a single crystal (Pakhira et al., arXiv:2009.06880, 2020).", "The measured Weiss temperature is 1.31 ± 0.13 K, a mean over directions, from the magnetic susceptibility, on a single crystal (Pakhira et al., arXiv:2004.03753, 2020).", "The measured effective moment of the f ion is 7.97 μB, along c, from a Curie–Weiss fit, on a single crystal (Pakhira et al., arXiv:2004.03753, 2020).", "The measured effective moment of the f ion is 7.77 μB, in the basal plane, from a Curie–Weiss fit, on a single crystal (Pakhira et al., arXiv:2004.03753, 2020).", "The measured heat capacity is about 24.5 J/(K·mol of atoms), at 300 K, by calorimetry (Pakhira et al., arXiv:2004.03753, 2020).", "A real order can be non-collinear, or repeat over a longer distance than any of the few arrangements that are calculated.", "Measured: band gap 0.3 eV (powder, thermal gap from Arrhenius fit of intrinsic resistivity).", "Measured: saturation moment per atom 1.36 μB (trigonal CaAl2Si2-type, single crystal, 2 K, SQUID magnetometry).", "Measured: volume 30.90 Å³/atom (173 K, diffraction)."], "structure": {"cell": {"a": 4.773, "c": 7.8}, "sites": [["Eu", "1a", 0, 0, 0], ["Mg", "2d", "1/3", "2/3", 0.372], ["Bi", "2d", "1/3", "2/3", 0.7521]], "relaxed_in": "r²SCAN+rVV10", "before_relaxation": {"source": "a measured one from the Crystallography Open Database", "space_group": "P-3m1", "cell": {"a": 4.772, "c": 7.837}, "sites": [["Eu", "1a", 0, 0, 0], ["Mg", "2d", "1/3", "2/3", 0.3724], ["Bi", "2d", "1/3", "2/3", 0.7501]]}}, "notes_on_the_results": {"notes": ["The formation energy is relative to distorted bcc Eu (antiferromagnetic in r²SCAN+rVV10), hcp Mg and rhombohedral Bi.", "The relaxed crystal is itself among the listed phases, one from the Materials Project, and the Materials Project or the COD lists a sample in its space group.", "With spin–orbit coupling it has no gap, as the valence and conduction bands overlap by at least 0.03 eV."]}, "run_times": {"relaxation_and_ground_state": ["r²SCAN+rVV10 single point, 5 runs (spin-polarised): from 8 s (5 atoms, 75 k-points) to 15 s (5 atoms, 8×8×8 k-mesh, light settings) on 4 vCPUs, summing to 57 s.", "r²SCAN+rVV10 single point, 6 runs (spin-polarised): from 8 s (10 atoms, 192 k-points, light settings) to 15 s (5 atoms, 864 k-points) on 16 vCPUs, summing to 69 s.", "r²SCAN+rVV10 relaxation, 2 runs (5 atoms, spin-polarised): 8 s (288 k-points, 3 steps) and 9 s (144 k-points, 4 steps) on 16 vCPUs (AMD EPYC).", "r²SCAN+rVV10 single point with band energies, 2 runs (10 atoms, 432 k-points, spin-polarised): 9 s (bands at 27 k-points) and 20 s (bands at 76 k-points) on 16 vCPUs (AMD EPYC).", "r²SCAN+rVV10+SOC single point with band energies (10 atoms, 54 k-points, bands at 8 k-points): 45 s on 16 vCPUs (AMD EPYC).", "Together these used 46 vCPU-minutes."]}}